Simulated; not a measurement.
{"formula": "LiEu(SO4)2", "space_group": "P-4n2", "property": "effective masses", "method": {"name": "r²SCAN without spin–orbit coupling or phonons, as the bare bands' conductivity masses, averaged over each edge's carriers at 300 K", "program": "The DFT code and BoltzTraP2 26.3.1", "known_error": "We have no test on magnets or on bands as narrow as its electrons' and holes', whose masses depend strongly on the functional, and whose real carriers often hop as small polarons."}, "notes": ["A carrier's mass is the harmonic mean over directions.", "The distance to the next band is the least at one k-point, among the states within 0.1 eV of the edge.", "A density-of-states mass is that of one band with both spins which would hold as many carriers.", "Spin–orbit coupling on its heavy atoms can change the masses markedly.", "The moments are held in their order, which a real crystal may have lost at 300 K. Another order, even of nearly the same energy, can halve or double a heavy mass.", "Coordinates of k are in the reciprocal axes of the conventional cell.", "The remaining notes are on the crystal's structure and ground state.", "r²SCAN puts Eu's filled 4f levels too high, which narrows the gap of a compound of divalent Eu or closes it, and its volume can be 5% too small. It also binds trivalent Eu too weakly, by about 0.6 eV for each Eu atom beyond its usual error, in our test against measurement.", "Beside the open 4f shell of trivalent Ce, Eu or Yb, the gap in r²SCAN usually opens at the 4f levels, and was 4 to 8 times too narrow in our tests on five oxides.", "r²SCAN can choose the wrong magnetic order, or give one to a crystal that really has none."], "caution": "Some of these results are doubtful; see the notes after them.", "values": {"electron_mass_mₑ": 8.0, "electron_masses_by_direction_mₑ": {"in the ab plane": 7.1, "along c": 11}, "electron_density_of_states_mass_mₑ": 3.9, "effective_density_of_conduction_states_at_300_K_per_cm3": 1.9e+20, "conduction_bottom_at": "A", "distance_to_the_next_conduction_band_of_its_spin_eV": 0.03, "distance_to_the_conduction_bottom_of_the_other_spin_eV": 4.06, "hole_mass_mₑ": 25, "hole_masses_by_direction_mₑ": {"in the ab plane": 37, "along c": 15}, "hole_density_of_states_mass_mₑ": 19, "effective_density_of_valence_states_at_300_K_per_cm3": 2e+21, "valence_top_at": "near k = (0.41, 0.17, 0.5)", "distance_to_the_next_valence_band_of_its_spin_eV": 0.0, "distance_to_the_valence_top_of_the_other_spin_eV": 0.25}, "structure": {"cell": {"a": 7.599, "c": 6.142}, "sites": [["Li", "2c", 0, 0.5, 0.25], ["Eu", "2d", 0, 0.5, 0.75], ["S", "4f", 0.2214, 0.2786, 0.25], ["O", "8i", 0.0949, 0.798, 0.678], ["O", "8i", 0.097, 0.3248, 0.0702]], "relaxed_in": "r²SCAN", "starting_structure": "a measured one from the Crystallography Open Database"}, "ground_state": {"method": "r²SCAN", "program": "dft", "energy_above_hull_meV_per_atom": 128, "magnetic_order": "ferromagnetic", "kind_of_order_is_decided_in_this_method": false}, "notes_on_the_results": {"notes": ["The valence band comes within 0.02 eV of its top at a point near k = (0.4, 0.2, 0.5) too.", "HSE06 puts the valence top at A, so the holes' masses may differ from these.", "The gap of these bands, 0.68 eV, is well under HSE06's, 2.81, so their edges may be other states than the real ones, or have other shapes.", "The remaining notes are on the crystal's structure and ground state.", "Its volume ends 9% larger than in the measured structure from which it began, which is beyond the usual error.", "The crystal's relaxation began in space group Pnn2 with 24 atoms in the primitive cell, and ended within 0.03 Å of the higher symmetry of space group P-4n2.", "Its Eu has a moment of about 6 μB, which marks it as trivalent, or nearly so. The real trivalent ion has no moment in its ground state, since its orbital moment, which is left out here, cancels its spin. r²SCAN also puts its one empty majority-spin 4f level at or just above the Fermi level, which closes any real gap or makes it far too narrow.", "The magnetic order is undecided, since the lowest states are too close to rank with confidence.", "The gap depends on the order: in r²SCAN and on the same k-points, another state, with opposed spins and no net moment, has a gap that is 0.06 eV wider."]}, "run_times": {"this_property": ["r²SCAN single point with band energies, 6 runs (24 atoms, 108 k-points, spin-polarised): from 31 s (bands at 1 k-point) to 6.1 min (bands at 320 k-points) on 16 vCPUs (AMD EPYC), summing to 12 min.", "BoltzTraP2, band interpolation and Boltzmann transport (24 atoms, 20 bands, 183 irreducible k-points): 9 s on 4 vCPUs (AMD EPYC).", "Together these used 3.2 vCPU-hours."]}}